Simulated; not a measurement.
{"formula": "HfNiSn", "space_group": "F-43m", "property": "the elastic constants, and the bulk, shear and Young's moduli", "method": {"name": "small strains, starting from the crystal as relaxed in rev-vdW-DF2", "program": "VASP 6.6.1", "run_in": "rev-vdW-DF2", "as_run": ["VASP strained the relaxed crystal, in rev-vdW-DF2."], "in_general": "The cell is strained slightly along each independent direction, its atoms are relaxed, and the elastic constants are read from the stresses, in the ground state's own method and magnetic order. The moduli are Hill's means for a dense polycrystal at 0 K. They say how a perfect crystal gives at first, and nothing of when it yields or breaks. Our DFT code, VASP or ABINIT gives the forces and stresses, and our own scripts fit the constants to them. Outside our DFT code they also relax the atoms, and they correct VASP's stress for its cutoff."}, "notes": ["VASP strained the relaxed crystal, in rev-vdW-DF2."], "structure": {"cell": {"a": 6.078}, "sites": [["Hf", "4a", 0, 0, 0], ["Ni", "4c", 0.25, 0.25, 0.25], ["Sn", "4b", 0.5, 0.5, 0.5]], "relaxed_in": "rev-vdW-DF2", "starting_structure": "a calculated one from the Materials Project"}, "values": {"bulk_modulus_in_GPa": 133, "shear_modulus_in_GPa": 80, "Young's_modulus_in_GPa": 199}, "notes_on_the_results": {"notes": ["Elastic constants in GPa (atoms relaxed under strains of about 1%): C₁₁ = 250, C₁₂ = 75.1, C₄₄ = 74.8.", "A polycrystal, by Hill's mean: bulk modulus 133 GPa, shear modulus 79.5 GPa, Young's modulus 199 GPa, Poisson's ratio 0.25."]}, "run_times": {"this_calculation": ["The learned potential PET-OMat, finite-difference Hessian to precondition DFT's relaxation, 2 runs (3 atoms): 11 to 12 s each on 4 vCPUs (AMD EPYC).", "VASP, rev-vdW-DF2 relaxation in a fixed cell for the elastic constants, 2 runs (3 atoms, 17×17×17 k-mesh, 2 steps): 6.4 to 6.5 min each on 16 vCPUs (AMD EPYC).", "Together these used 3.5 vCPU-hours."]}}